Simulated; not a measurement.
{"film": "amorphous In–Ga–Zn oxide (In:Ga:Zn = 2:1:3)", "defect": "one F in place of an O", "series": "F atoms in place of O in amorphous In–Ga–Zn oxide (In:Ga:Zn = 2:1:3), from site to site", "method": "Plane-wave PAW DFT in our DFT code, at the one k-point (¼, ¼, ¼) and at the film's own fixed lattice. r²SCAN found the structures, with the middle of a smooth cutoff at 330 eV in the searches and then at 540 eV. HSE06, DD-PBE0 and HISS are single points at those structures, at 510 eV. DD-PBE0 has 1/ε∞ = 0.26 of exact exchange, by the film's calculated ε∞, and HISS is a double range-separated hybrid. An even number of electrons was relaxed without spin, and then tested for a lower magnetic state in r²SCAN, but not in the hybrids. \"HSE06, relaxed\" is no single point, but has each structure converged again in HSE06. At each charge DFT relaxed starting structures about the site. Where a first round of those gave a form of the wanted sort, with an even number of electrons, a learned potential proposed more. The lowest form of that sort was taken, which needn't be the lowest in the cell. Where hops were searched, it then settled, step by step, into any lower minimum that it reaches with its charge kept, either over less than 0.2 eV or, if that minimum is no hop away, by a way no higher than its lowest hop. The film wasn't annealed about it. At +1 it's the ion F⁻ at the chosen O's site, or within 2.5 Å of it. At −1, r²SCAN searched for a form that traps two further electrons on metals, of which one lies within 4.2 Å of that site or of the ion. Where there is none, or the level (+1/−1) lies over the conduction edge, it's a shallow donor as far as this search shows, and any such trap is at most metastable. Its starts had the ion at or beside its site, so that form and level are for an ion that has had no time to diffuse away. Parting into a neutral vacancy and a distant ion is often lower, and is estimated apart, where both were calculated. That adds the vacancy's formation energy to that of the added ion that is its cell's lowest in r²SCAN, with no interaction or barrier. Charge 0 wasn't searched, since all three traps of one electron that we tested gave it to the band in a larger cell. A formation energy has the Fermi level at the same method's conduction edge, counts F from ½F₂ and O from ½O₂ at rest, and has Kumagai and Oba's correction for a charge's images. A level (q/q′) is the Fermi level at which those charges' lowest forms tie. Unless they say otherwise, levels are counted from the same method's conduction edge in the perfect cell, with its atoms at rest, so a positive one is in the band. The valence edge is that cell's highest filled level, and a level under it means that the holes would rather be in the band. Two charges' forms may lie at different places, and what is calculated from both then includes the energy of that move. The edges are from a 2×2×2 mesh through Γ. Electrons that spread over more than a quarter of the atoms are the band's, and give no value. Atoms' charges and spins, lengths and harmonic wavenumbers are r²SCAN's, the last with all but the defect's own atoms held. A free energy adds the ideal gases, those atoms' modes and an O₂'s spin states, less the chosen O's three modes for each O of the film that those atoms include or replace, and no other change in the film's vibrations or edges. To see whether the glass itself had relaxed, each of r²SCAN's forms was undone and relaxed, which can miss a gain. A form one hop away wasn't, and may include one. It's the end of a hop that was recorded, and others may end lower. In, Ga and Zn count as bonded to O, F or N within 2.65, 2.35 and 2.5 Å, and to Cl within 0.35 more. Two anions are bonded within 2.1 Å, or 2.3 with Cl. A metal's count of O leaves out an added O₂. Its bond to O is broken or made if it passes that length by 0.15 Å on both sides. Coordinates are in Å from the middle of the defect's anions, or from the O that has most of a lone hole, as are a form's distances to the chosen site and to other forms. The film's change leaves out any atom that is added or taken out, with its bonds.", "film's_making": "The film is modelled by 7 cubic, periodic and stoichiometric cells of 162 atoms, with no surface and no hydrogen of their own. A learned potential cooled each from a melt, at 10 K/ps from 1,900 to 700 K, at no pressure. 3 more of this film's cells were dropped for beginning to crystallise. r²SCAN relaxed the cells to zero pressure, though a cube keeps a shear stress of about 1 GPa, and aged them: it put a vacancy (neutral, and +2) or a proton at each O, or a hydride beside each metal atom, relaxed, undid that and relaxed again, and kept any form that was over 0.04 eV lower with no O–O or metal–metal bond. A wider search can still find lower ones. A sputtered or ALD film isn't made so, and its structure may differ.", "known_errors": "At 30 sites of ten such defects in three compositions, r²SCAN's search was repeated with up to twice the starts and other random shakes. Of their 55 forms, 51 kept their energy within 0.05 eV. The other four differed by 0.3 to 0.5 eV (20 to 35% of r²SCAN's mean gap), two each way, so a search can miss a lower form. The two that fell were among the five traps beside F or Cl, so the level (+1/−1) may well be too high, there by 0.15 eV. In cells four times as large, relaxed again in r²SCAN at the lower cutoff and with no new search, 55 formation energies moved by 0.13 eV, and 39 levels by 0.12 (root mean squares; both about 9% of that gap). Those of charged added O, of two holes and of two trapped electrons moved by up to 0.5. At the same structures, 16 r²SCAN levels differed in VASP by 0.04 eV, and 47 formation energies by 0.08 (root mean squares; 3 and 6% of that gap). From each method's conduction edge, 27 two-electron levels of added O, and of N, F or Cl in an O's place, lay on average 0.60 eV higher in r²SCAN than in the RPA with G₀W₀'s edge, and 0.42 higher in HSE06 (20 and 14% of G₀W₀'s gap). DD-PBE0's and HISS's differed from the RPA's by 2 and 4% of it (root mean squares).", "lab_check": "No energy or level of this defect in an amorphous film was compared with a measurement, so those and their trends with composition are unchecked. In crystals, the enthalpies of making ZnF₂ and GaF₃ from their metals' oxides and F₂, with O₂ given off, were compared with measured ones, at 298 K and with r²SCAN's harmonic modes. HSE06's were 2.5% off (0.05 eV for each F; a root mean square), within our bar of 0.2 eV, r²SCAN's and DD-PBE0's 3%, and HISS's 6%. In crystalline In₂O₃ and ZnO, r²SCAN's search found no form that traps further electrons. That agrees with measured films of In₂O₃ and (Mg,Zn)O, in which F is a shallow donor, though most of their F gives no carrier. HSE06's gap of amorphous InGaZnO₄ is 21% under measured ones, and DD-PBE0's and HISS's are 8 to 9% over.", "cell": {"atoms": "In24 Ga12 Zn36 O90", "side_Å": 12.71, "film's_density_g/cm³": 6.06}, "site": "cell 5, site 88 (InZn2), an O that was chosen at random, apart from its cell's others", "that_O_in_the_perfect_film": {"its_metals_(and_how_many_O_each_has)": "Zn at 1.88 Å (4 O), Zn at 1.92 Å (4 O), In at 2.04 Å (5 O)", "Bader_charge_e": -1.28, "electron's_potential_energy_over_the_mean_at_O_eV": 0.29, "atoms_within_3.5_Å_of_it_xyz": "O 0.00 0.00 0.00; Zn 1.33 0.30 -1.28; Zn -1.88 -0.01 -0.39; In 0.78 -0.01 1.89; O -2.45 -1.70 0.52; O 0.50 1.30 -2.79; O -2.35 1.94 -0.70; O 2.51 1.19 1.46; O 2.25 -1.48 -1.61; O -0.64 -0.97 3.00; O -2.36 -0.14 -2.34; Zn 0.78 -2.70 -1.83; O 0.52 -3.32 0.09; Zn 2.83 -1.89 0.10; Zn -1.38 1.81 -2.54"}, "cell's_gap_eV": {"r²SCAN": 1.19, "HSE06": 2.26, "DD-PBE0": 3.05, "HISS": 3.2, "HSE06, relaxed": 2.31}, "calculated_static_permittivity_in_the_correction": 14.4, "charges": [{"charge": "+1", "starting_structures": "33", "it_is": "a fluoride ion", "its_anions": [{"atom": "F", "its_metals_(and_how_many_O_each_has)": "Zn at 2.04 Å (3 O), Zn at 2.12 Å (4 O), In at 2.19 Å (4 O)", "Bader_charge_e": -0.8}], "from_the_chosen_site_Å": 0.39, "film's_change": {"furthest_move": "Zn by 1.00 Å", "move_over_0.5_Å": "2 Zn and 3 O", "bonds_broken": "3 In–O and 3 Zn–O", "bonds_made": "1 In–O and 4 Zn–O"}, "atoms_within_3.5_Å_xyz": "F 0.00 0.00 0.00; Zn 1.58 0.56 -1.16; Zn -2.07 0.07 -0.46; In 1.24 0.04 1.80; O -2.15 -1.69 0.43; O 2.57 0.99 0.45; O -1.97 2.05 -0.84; O -0.22 -0.86 2.86; O 0.88 1.32 -2.74; O 2.47 -1.14 -1.70; O -2.15 -0.06 -2.43; O 0.86 -3.19 -0.05; Zn 1.13 -2.53 -1.93; Zn -1.07 1.85 -2.66; Ga -1.03 -3.27 0.31; Zn -2.05 -1.40 2.44", "its_own_atoms'_wavenumbers_cm⁻¹": [370, 303, 134], "formation_energy_eV": {"r²SCAN": -1.37, "HSE06": -1.19, "DD-PBE0": -0.86, "HISS": -0.92, "HSE06, relaxed": -1.14}, "of_which_the_images'_correction_in_r²SCAN_eV": 0.12, "to_add_for_a_free_energy_eV": {"against": "1 bar of F₂ and 0.2 bar of O₂", "100 °C": -0.06}}, {"charge": "−1", "starting_structures": "49, of which 26 shared their charge with a band, or had no bond to hold it", "it_is": "a fluoride ion, with two electrons trapped near it", "its_anions": [{"atom": "F", "its_metals_(and_how_many_O_each_has)": "Zn at 2.01 Å (2 O), Zn at 2.12 Å (4 O), Zn at 2.23 Å (4 O), Zn at 2.29 Å (4 O)", "Bader_charge_e": -0.82}], "trapped_electrons": {"of_the_highest_filled_level": "In with 4 O has 19% (and gains 0.68 e), Zn with 2 O has 18% (and gains 0.38 e)", "closest_of_those_metals": "In–Zn at 2.55 Å, against 3.24 in the perfect film"}, "from_the_chosen_site_Å": 1.52, "film's_change": {"furthest_move": "O by 0.77 Å", "move_over_0.5_Å": "2 O and 3 Zn", "bonds_broken": "3 Zn–O", "bonds_made": "1 In–O and 2 Zn–O"}, "atoms_within_3.5_Å_xyz": "F 0.00 0.00 0.00; Zn 1.48 1.36 -0.02; Zn -1.82 0.98 0.48; Zn 1.34 -1.54 -0.88; Zn -1.28 -0.86 -1.70; O -1.96 -0.72 1.48; O -1.95 0.95 -1.50; Ga -0.76 -2.23 1.35; O 1.11 -2.31 1.01; O 0.49 -0.90 -2.57; O 2.72 -0.15 -0.61; O -0.96 -2.53 -0.77; O 1.12 2.26 -1.69; In 1.26 1.35 2.52; Zn -0.82 2.83 -1.65; Zn 1.24 0.86 -3.04; O -1.70 2.97 0.22", "its_own_atoms'_wavenumbers_cm⁻¹": [371, 261, 226], "trapped_electrons'_Kohn–Sham_level_from_the_conduction_edge_eV": {"r²SCAN": -0.21, "HSE06": -0.79, "DD-PBE0": -1.52, "HISS": -1.29}, "formation_energy_eV": {"r²SCAN": 0.51, "HSE06": 0.4, "DD-PBE0": 0.05, "HISS": 0.17}, "of_which_the_images'_correction_in_r²SCAN_eV": 0.08, "to_add_for_a_free_energy_eV": {"against": "1 bar of F₂ and 0.2 bar of O₂", "100 °C": -0.05}}], "between_the_charges'_forms_in_r²SCAN_Å": {"+1 and −1": 1.5}, "levels_from_the_conduction_edge_eV": {"(+1/−1)": {"r²SCAN": 0.94, "HSE06": 0.79, "DD-PBE0": 0.46, "HISS": 0.54}}, "stablest_of_these_charges_at_the_conduction_edge,_before_any_hop": {"r²SCAN": "+1", "HSE06": "+1", "DD-PBE0": "+1", "HISS": "+1"}, "those_methods_agree_on_it": true, "formation_energy_of_this_site's_bare_vacancy,_before_any_settling_elsewhere,_by_charge_eV": {"+2": {"r²SCAN": 3.21, "HSE06": 3.31, "DD-PBE0": 4.01, "HISS": 4.2, "HSE06, relaxed": 3.37}, "0": {"r²SCAN": 3.22, "HSE06": 3.08, "DD-PBE0": 3.11, "HISS": 3.5, "HSE06, relaxed": 3.09}}, "energy_of_filling_it_from_½F₂,_with_electrons_at_the_conduction_edge_eV": {"from charge 0 to +1": {"r²SCAN": -4.58, "HSE06": -4.27, "DD-PBE0": -3.97, "HISS": -4.42, "HSE06, relaxed": -4.23}, "from charge +2 to +1": {"r²SCAN": -4.58, "HSE06": -4.5, "DD-PBE0": -4.87, "HISS": -5.12, "HSE06, relaxed": -4.51}}, "if_it_parts_into_that_vacancy_and_a_distant_ion": {"added_ions_compared_in_this_cell": 2, "formation_energy_of_the_lowest_at_−1_eV": {"r²SCAN": -2.82, "HSE06": -2.8, "DD-PBE0": -3.17, "HISS": -3.44, "HSE06, relaxed": -2.83}, "its_sum_with_the_neutral_vacancy's_eV": {"r²SCAN": 0.39, "HSE06": 0.28, "DD-PBE0": -0.06, "HISS": 0.06, "HSE06, relaxed": 0.26}, "that_sum_over_the_searched_form_at_−1_eV": {"r²SCAN": -0.12, "HSE06": -0.12, "DD-PBE0": -0.12, "HISS": -0.11}, "level_(+1/−1)_with_that_sum,_from_the_conduction_edge_eV": {"r²SCAN": 0.88, "HSE06": 0.73, "DD-PBE0": 0.4, "HISS": 0.49, "HSE06, relaxed": 0.7}}, "notes": ["At charge +1, this is the form into which it settled while its hops were searched, 0.11 eV under the first search's lowest in r²SCAN. ", "At charge +1, the film doesn't go back once the defect is undone, but in r²SCAN stays 0.25 eV over where it began.", "At charge −1, in r²SCAN, the highest filled level lies over the conduction edge or within 0.3 eV of it, so in a larger cell the band may take its electrons.", "At charge −1, relaxing in HSE06 led to another structure, with a move of 0.7 Å, so that has no value.", "In r²SCAN, HSE06, DD-PBE0 and HISS it's a shallow donor here, unless the ion can leave its site behind, and this form at −1 is at most metastable."], "note_on_the_runs": "A run of rough relaxations has up to four, with the time of all and the steps of the longest.", "run_times": ["rough r²SCAN relaxations of a search, in our DFT code, 47 runs (162 atoms): 81 to 4,145 s each on 4 vCPUs (AMD EPYC, AMD EPYC 9755, Intel Xeon).", "relaxations with a learned potential, and not DFT (162 atoms): 6 s on one shared H100.", "r²SCAN relaxation and single point, in our DFT code, 6 runs (162 atoms): 162 to 1,463 s each on 8 vCPUs (AMD EPYC, AMD EPYC 9755, Intel Xeon, Intel Xeon 6975P-C).", "single points in HSE06, DD-PBE0, HISS, with the search for lower states, in our DFT code, 3 runs (162 atoms): 48 to 57 s each on one H100.", "HSE06 relaxation and single point, in our DFT code, 3 runs (162 atoms): 23 to 34 s each on one H100.", "r²SCAN force constants by finite differences, in our DFT code, 4 runs (162 atoms): 296 to 639 s each on 8 vCPUs (AMD EPYC 9755, Intel Xeon).", "the molecule F₂ in each method, with its modes, in our DFT code (2 atoms): 148 s on 8 vCPUs (AMD EPYC).", "the molecule O₂ in each method, in our DFT code (2 atoms): 46 s on one H200.", "rough r²SCAN relaxations of a search, in our DFT code (162 atoms): 36 s on 8 vCPUs (AMD EPYC).", "single points in HSE06, DD-PBE0, HISS, with the search for lower states, in our DFT code (162 atoms): 1,589 s on 16 vCPUs (Intel Xeon).", "HSE06 relaxation and single point, in our DFT code (162 atoms): 527 s on 16 vCPUs (Intel Xeon).", "single points in r²SCAN, HSE06, DD-PBE0, HISS, with the search for lower states, in our DFT code (162 atoms): 7,338 s on 32 vCPUs (Intel Xeon).", "single points in HSE06, with the search for lower states, in our DFT code (162 atoms): 39 s on one H100."]}